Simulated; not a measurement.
{"property": "binding of a point defect to a dislocation", "host": "C", "host_structure": "diamond-cubic", "dislocation": "Lomer edge dislocation", "burgers_vector": "1/2⟨110⟩, 2.52 Å long", "line": "⟨110⟩", "glide_plane": "{001}", "form": "5/7 ring (rings as seen along the line)", "defect": "C vacancy", "series": ["Substitutes for C, and its vacancy, at the Lomer edge dislocation in diamond, by defect", "C vacancy at the dislocations of diamond, by dislocation", "A vacancy at the Lomer edge dislocation in diamond-cubic elements, by host"], "definition": "The defect's energy in the perfect crystal less that at its best place found at the core, each over the same cell without it, so that a positive value means attraction. The defect is defined by the atoms added and removed, and may take any shape. The main value has the Fermi level at the middle of each method's own gap, and on each side the charge that HSE06 makes stable there, among those found. The cores' own bands keep their filling.", "cell": "A periodic cell of 560 atoms, 10.1 Å long along the line, has two straight dislocations of opposite sign. Each lies 12 Å from the nearest other, and the cell was strained to cancel its mean stress, except along the line. One dislocation takes the defect.", "method": "Plane-wave PAW DFT in our DFT code, at 0 K, with no vibrations or spin–orbit coupling. Every run has a cutoff of 330 eV (the middle of its fade, and below the program's default for many elements) and Gaussian smearing of 0.01 eV. r²SCAN relaxed the structures, at its own lattice. The values in HSE06 and a dielectric-dependent r²SCAN hybrid (17.3% exact exchange, which is 1/ε∞ in r²SCAN) are single points on those. Each supercell's energy follows our DFT code's search for lower electronic states, magnetic ones included. The reference is a perfect supercell of 576 atoms with the same length along the line. Forces are under 0.02 eV/Å, at the k-point (¼, ¼, ¼). Charged cells have Kumagai and Oba's correction, with r²SCAN's static permittivity (a mean of 5.8), and the two cells are aligned by the potential at the atoms farthest from the cores. A charge counts only where our own test finds its carriers bound to the defect, and not spread through the cell or along a core. A carrier that only a hybrid's own relaxation would trap is missed.", "search": "At the core the learned potential PET-MAD made 57 relaxations, from unlike sites and from random leaps. At each charge of the main search another learned potential relaxed 37 starts. DFT relaxed 16 structures: the lowest of those and some sites picked for their strain or bonding, and at other charges its own lowest. The perfect crystal was searched likewise, with 6 in DFT.", "known_errors": "This kind of calculation missed its small check against measurements. In Si, r²SCAN binds neutral O 44% and neutral B 90% more strongly than measured, and neutral Au 53% more weakly, though measurements average over sites. A weaker check of sites, mostly against images of nitride alloys, passed with 9 of 10: in eight cases in GaN, AlN and diamond (four from one experiment) r²SCAN puts the solute on the observed side of the core, as its size alone would, and in GaN it picks the dislocation that gathers more Al, but not the one that gathers more Mg. Binding energies in other hosts, and the charge levels, are unchecked. In 15 repeats, a cell with 1.8 times the atoms changed r²SCAN's binding by 0.025 eV (3%) on average, and by up to 0.08 eV (20%) for a charged dopant in GaAs. In 5, a longer line changed it by 0.016 eV (1%) on average. In 29 random cases, two searches from different seeds, one twice as wide and neither with exchanges of atoms, gave main values within 0.05 eV in 25. For a vacancy and an interstitial in SiC they differed by 0.6 and 0.7 eV (19 and 66%). In 6 cases the energy at some charge differed by over 0.1 eV, so the other charges and the levels are less sure. On 67 bindings in 14 semiconductors, r²SCAN in VASP differed by 0.024 eV (2%) on average, and at most by 0.18 eV (43%), for Cu in InP. That leaves out five in which VASP ended in another spin state, and those in which it gave no value. In 58 tests of r²SCAN, PBEsol and RPBE on small cells, these settings gave forces within 0.5% of those at 600 eV with the default cores.", "doubts": ["Some of these results are doubtful; see the notes after them."], "charge": {"at_the_core": -1, "in_the_perfect_crystal": -1}, "binding_energy_eV": {"r²SCAN": 2.34, "HSE06": 2.48, "dielectric-dependent r²SCAN hybrid": 2.47}, "by_charge": {"+2": {"r²SCAN at the core": "2 C at 1.69 Å from the defect's middle, 0.0 μB, and metastable, as freeing carriers to a band gains 0.15 eV", "r²SCAN in the perfect crystal": "4 C at 1.69 Å from the defect's middle, 0.0 μB, and metastable, as freeing carriers to a band gains 0.10 eV"}, "+1": {"r²SCAN at the core": "4 C at 1.69–2.10 Å from the defect's middle, 1.0 μB", "r²SCAN in the perfect crystal": "4 C at 1.67–1.68 Å from the defect's middle, 1.0 μB", "binding_eV": {"r²SCAN": 2.14, "HSE06": 2.23}}, "0": {"r²SCAN at the core": "4 C at 1.67–2.08 Å from the defect's middle, 2.0 μB", "r²SCAN in the perfect crystal": "4 C at 1.66 Å from the defect's middle, 0.0 μB", "binding_eV": {"r²SCAN": 2.27, "HSE06": 2.48}}, "−1": {"r²SCAN at the core": "4 C at 1.69–2.04 Å from the defect's middle, 3.0 μB", "r²SCAN in the perfect crystal": "4 C at 1.64 Å from the defect's middle, 3.0 μB", "binding_eV": {"r²SCAN": 2.34, "HSE06": 2.48}}, "−2": {"r²SCAN at the core": "4 C at 1.70–1.98 Å from the defect's middle, 2.0 μB", "r²SCAN in the perfect crystal": "4 C at 1.63–1.64 Å from the defect's middle, 2.0 μB", "binding_eV": {"r²SCAN": 3.57, "HSE06": 3.65}}, "−3": {"r²SCAN at the core": "4 C at 1.68–1.97 Å from the defect's middle, 1.0 μB", "r²SCAN in the perfect crystal": "4 C at 1.63–1.66 Å from the defect's middle, 1.0 μB, and metastable, as freeing carriers to a band gains 0.56 eV"}}, "charge_levels": {"about": "Transitions between the charges that count, in eV above the perfect crystal's valence edge, so with no shallow, hydrogen-like ones. HSE06 has only the charges that r²SCAN makes stable in or near its gap, at the core or in the crystal. The core's are given only within the window in which the clean core stays neutral, as judged by the clean array's bands and by opening a bond to trap two carriers.", "r²SCAN": {"crystal's_gap": 4.38, "in_the_perfect_crystal": {"+1/0": 0.39, "0/−1": 1.81, "−1/−2": 4.19}, "window": [0.05, 3.5], "at_the_core": {"+1/0": 0.25, "0/−1": 1.74, "−1/−2": 2.97}, "binding_eV_with_the_Fermi_level_at_the_window's_ends": [2.14, 2.88]}, "HSE06": {"crystal's_gap": 5.29, "in_the_perfect_crystal": {"+2/+1": 0.24, "+1/0": 0.75, "0/−1": 2.27, "−1/−2": 4.81}, "window": [0.03, 4.49], "at_the_core": {"+2/+1": 0.22, "+1/0": 0.51, "0/−1": 2.26, "−1/−2": 3.64, "−2/−3": 4.41}, "binding_eV_with_the_Fermi_level_at_the_window's_ends": [2.21, 3.42]}}, "by_place": {"about": "r²SCAN's binding at each unlike place that it relaxed, with the charge 0 there and in the perfect crystal. ", "columns": ["x from the core's middle (Å)", "y", "the clean site's volume (% over the crystal's)", "nearest atoms", "binding (eV)"], "rows": [[0.0, -1.6, 29.4, "4 C at 1.67–2.08 Å from the defect's middle, with 2 μB, for 0 in the crystal", 2.27], [-1.1, 2.2, -9.0, "2 C at 1.26–1.34 Å from the defect's middle", 2.14], [-3.2, 1.1, 4.7, "3 C at 1.40–1.68 Å from the defect's middle, with 2 μB, for 0 in the crystal"], [6.4, -4.4, 0.6, "4 C at 1.60–1.71 Å from the defect's middle", 0.13, "between the dislocations"]]}, "structures_in_r²SCAN": {"about": "Of the main states. Atoms are given in Å from the middle of the defect, with z along the line, and at the core y normal to {001}. The crystal's nearest neighbours are 1.54 Å apart.", "clean_core": {"period_ang": 2.52, "in_5.03_ang_of_line": {"rings_of_3_4_5_or_7_atoms": {"5": 4, "7": 4}, "atoms_without_their_four_usual_neighbours": {}}, "shortest_and_longest_bonds_ang": {"C–C": [1.44, 1.79]}, "least_and_greatest_bond_angle_deg": [98, 129]}, "at_the_core": {"ang_from_the_core's_middle": 1.6, "side": "away from the extra half-plane (stretched)", "clean_site's_Voronoi_volume_percent_over_the_crystal's": 29.4, "clean_site's_neighbours": {"C": 4}, "electron's_potential_energy_at_the_clean_site_over_the_far_atoms'_eV": -0.71, "nearest_atoms": "4 C at 1.69–2.04 Å from the defect's middle", "ang_off_its_site": 0.0, "host_atoms_that_moved_over_0.3_bonds": 0, "moment_added_to_the_cell_muB": 3.0, "charge_correction_eV": 0.2, "atoms": ["C 0.00 -1.03 -1.33", "C 0.00 -1.03 1.33", "C 1.78 0.99 0.00", "C -1.78 0.99 0.00", "C 0.00 -0.03 -2.48", "C 0.00 -0.03 2.48", "C -1.30 -1.90 -1.26", "C -1.30 -1.90 1.26", "C 1.30 -1.90 -1.26", "C 1.30 -1.90 1.26"]}, "in_the_perfect_crystal": {"nearest_atoms": "4 C at 1.64 Å from the defect's middle", "moment_added_to_the_cell_muB": 3.0, "charge_correction_eV": 0.2, "atoms": ["C -0.78 0.55 -1.34", "C -0.78 0.55 1.34", "C 0.00 -1.64 0.00", "C 1.55 0.55 0.00", "C -0.01 0.00 -2.50", "C -0.01 0.00 2.50", "C -1.44 -2.05 0.00", "C -2.17 0.00 -1.26", "C -0.73 2.04 -1.26", "C 1.45 2.04 0.00", "C 0.72 -2.05 -1.25", "C 2.17 0.00 -1.25", "C -0.73 2.04 1.26", "C -2.17 0.00 1.26", "C 2.17 0.00 1.25", "C 0.72 -2.05 1.25"]}}, "notes_on_the_results": {"doubts": ["So whatever happens over about 5 Å from a core may owe more to the cell than to a lone dislocation."]}, "run_times": ["r²SCAN relaxation of the host alone in the dipole's cell, with a search for lower electronic states, in our DFT code (560 atoms): 339 s on 8 vCPUs (AMD EPYC).", "a search of a defect's sites and shapes, with the learned potential PET-MAD, 2 runs (560 to 576 atoms): 398 to 502 s each on 16 vCPUs (AMD EPYC).", "r²SCAN relaxation of the defect in the dipole's cell, with a search for lower electronic states, in our DFT code, 16 runs (559 atoms): 18 to 86 s each on one H100.", "relaxations with a learned potential, and not DFT, 12 runs (559 to 575 atoms): 6 to 13 s each on one shared H100.", "HSE06 single point of the defect in the dipole's cell, with a search for lower electronic states, in our DFT code, 6 runs (559 atoms): 22 to 58 s each on one H100.", "HSE06 single point of the host alone in the dipole's cell, with a search for lower electronic states, in our DFT code (560 atoms): 21 s on one H200.", "r²SCAN relaxation of carriers that the clean core traps, in the dipole's cell, with a search for lower electronic states, in our DFT code, 2 runs (560 atoms): 445 to 2,390 s each on 8 vCPUs (AMD EPYC).", "dielectric-dependent r²SCAN hybrid single point of the defect in the dipole's cell, with a search for lower electronic states, in our DFT code (559 atoms): 27 s on one H100.", "dielectric-dependent r²SCAN hybrid single point of the host alone in the dipole's cell, with a search for lower electronic states, in our DFT code (560 atoms): 33 s on one H200.", "r²SCAN relaxation of the host alone in the perfect supercell, with a search for lower electronic states, in our DFT code (576 atoms): 261 s on 8 vCPUs (AMD EPYC).", "r²SCAN relaxation of the defect in the perfect supercell, with a search for lower electronic states, in our DFT code, 6 runs (575 atoms): 537 to 4,479 s each on 8 vCPUs (AMD EPYC).", "HSE06 single point of the defect in the perfect supercell, with a search for lower electronic states, in our DFT code, 4 runs (575 atoms): 24 to 37 s each on one H200.", "HSE06 single point of the host alone in the perfect supercell, with a search for lower electronic states, in our DFT code (576 atoms): 25 s on one H200.", "HSE06 single point of the defect in the perfect supercell, with a search for lower electronic states, in our DFT code, 2 runs (575 atoms): 26 to 32 s each on one H100.", "dielectric-dependent r²SCAN hybrid single point of the defect in the perfect supercell, with a search for lower electronic states, in our DFT code (575 atoms): 36 s on one H100.", "dielectric-dependent r²SCAN hybrid single point of the host alone in the perfect supercell, with a search for lower electronic states, in our DFT code (576 atoms): 42 s on one H200."]}